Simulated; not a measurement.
{"formula": "Sr2UNpO6", "space_group": "P2_1/c", "property": "orbital make-up of the electronic states", "method": {"name": "r²SCAN+U (U = 1 eV on uranium and 1 eV on Np), with Löwdin's projections of the states", "program": "dft", "known_error": "We haven't tested it with a U on an f shell, and without a U another choice of orbitals often changes a share by 10 to 60% of itself, and typically moves a centre by 0.1 eV, or by 0.3 for an early metal's d and 0.7 for a metal's p."}, "notes": ["The DFT code projects the states on free atoms' orbitals, made orthogonal by Löwdin's method, and our own script averages over energy, so counts and shares are approximate.", "A shell's centre is the mean energy of the middle 80% of its filled states, over all its element's atoms, and its marks are the means around their 10% and 90% points. Its count includes its share of the bonds, so a formally empty shell has one too.", "What a shell has below the lowest energy that is counted, as in the 2s bands of N, O and F, is left out, so its count can be short.", "Energies are from the valence-band top, and states are counted down to −12 eV. A shell may have gaps between its marks, so its centre is a mean and needn't be a level. Weight in a distant band can pull a mark far out, and the centre too.", "The U lowers the filled states of the shell that it acts on and raises the empty ones, so these figures depend on its size.", "In reality the 5f states of U and Np are much changed by spin–orbit coupling and by correlation, which are left out, so their figures are only a rough guide.", "The shares of the highest filled and the lowest empty state are means over any states that are degenerate with them. Those within 0.3 eV can differ, since a flatter band nearby can outweigh that state.", "The rest of the states lies in shells that aren't named, such as most elements' outer s, or in no orbital, as between the atoms. Most metals' empty p shells aren't projected on, so their neighbours' counts and shares take in part of that weight.", "The empty d shell of Sr is projected on for the shares, and not for the counts.", "The d shells of Sr, U and Np are wide enough to take in part of the neighbours' states, so their weight in the filled states can be too high.", "The remaining notes are on the crystal's structure and ground state.", "The ground state's moments on uranium and neptunium are the spins alone, without the orbital moments that spin–orbit coupling brings. The real moments on uranium and neptunium, and their order, may be quite different, or they may vanish.", "In our tests on UO₂, CeO₂ and CeF₃, the gap in r²SCAN+U was about 1 to 3 eV too narrow (against the measured gaps in Chen and Kaltsoyannis, J. Phys. Chem. C 126, 11426, 2022; Lukens et al., Chemical Science, 2023; and Itoh et al., Journal of Luminescence, 2009).", "With spin–orbit coupling a gap in r²SCAN+U is usually too narrow, so it needn't be nearer the real one than the gap without.", "r²SCAN+U can choose the wrong magnetic order, or give one to a crystal that really has none."], "caution": "The crystal's structure or ground state is in some doubt; see the notes after the results.", "structure": {"cell": {"a": 6.022, "b": 6.171, "c": 10.548, "beta": 125.12}, "sites": [["Sr", "4e", 0.2373, 0.046, 0.7511], ["U", "2a", 0, 0, 0], ["Np", "2d", 0.5, 0, 0.5], ["O", "4e", 0.1425, 0.2032, 0.4396], ["O", "4e", 0.2405, 0.7021, 0.4411], ["O", "4e", 0.3589, 0.0443, 0.251]], "relaxed_in": "r²SCAN+U (U = 1 eV on uranium and 1 eV on Np)", "starting_structure": "a calculated one from the Alexandria database"}, "values": {"filled_shells": {"U 6d": {"electrons_per_atom": 1.5, "centre_eV": -5.1, "lower_mark_eV": -5.8, "upper_mark_eV": -3.9}, "U 5f": {"electrons_per_atom": 2.8, "centre_eV": -1.37, "lower_mark_eV": -4.4, "upper_mark_eV": -0.1}, "Np 6d": {"electrons_per_atom": 1.5, "centre_eV": -5.09, "lower_mark_eV": -5.8, "upper_mark_eV": -4.0}, "Np 5f": {"electrons_per_atom": 3.8, "centre_eV": -2.09, "lower_mark_eV": -4.4, "upper_mark_eV": -1.3}, "O 2p": {"electrons_per_atom": 4.9, "centre_eV": -4.28, "lower_mark_eV": -5.5, "upper_mark_eV": -3.2}}, "shares_within_0.3_eV_of_the_valence_band_top_percent": {"U 5f": 87, "O 2p": 8, "Np 5f": 3, "Np 6d": 1, "Sr 4d": 1, "the rest": 1}, "shares_within_0.3_eV_of_the_conduction_band_bottom_percent": {"Np 5f": 66, "U 5f": 20, "Sr 4d": 5, "O 2p": 4, "U 6d": 2, "Np 6d": 1, "the rest": 2}, "shares_of_the_highest_filled_state_percent": {"U 5f": 80, "O 2p": 13, "Np 5f": 6, "Sr 4d": 1, "the rest": 1}, "shares_of_the_lowest_empty_state_percent": {"Np 5f": 59, "U 5f": 30, "Sr 4d": 9, "O 2p": 1, "the rest": 1}, "other_spins_edge_below_the_valence_band_top_eV": 2.82, "other_spins_edge_above_the_conduction_band_bottom_eV": 0.59, "top_and_bottom_have_opposite_spins": false}, "ground_state": {"method": "r²SCAN+U", "program": "dft", "energy_above_hull_meV_per_atom": 15, "magnetic_order": "ferromagnetic"}, "notes_on_the_results": {"notes": ["The remaining notes are on the crystal's structure and ground state.", "The electrons with a U may settle in several states, and this is the lowest that a search found in this cell."]}, "run_times": {"this_property": ["r²SCAN+U single point with density of states, 2 runs (20 atoms, 48 k-points, 567-point k-mesh for the density of states, spin-polarised): 1.9 to 2.9 min each on 16 vCPUs (Intel Xeon).", "Of these, the runs added for the analysis of the shells (methods run: r²SCAN+U) used 30 vCPU-minutes.", "Of these, the runs added for the analysis of the band edges (methods run: r²SCAN+U) used 47 vCPU-minutes.", "A calculation may also rest on runs that weren't added for it."]}}